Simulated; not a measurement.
{"formula": "SrCu2(BO3)2", "space_group": "I4/mcm", "property": "magnetic ground state among collinear orders", "method": {"name": "r²SCAN+U (U = 3 eV on Cu)", "program": "dft", "known_error": "It can choose the wrong order, or give one to a crystal that really has none, and on three antiferromagnets of divalent Cu in our tests, r²SCAN with a U made the strongest coupling 1.3 to 1.9 times the measured one. Its competing phases and elements may have used one too. Put on one zero, their energies agreed within 0.13 meV per atom in nine of ten, but about one magnetic run in fifty ended in another state."}, "notes": ["The moments are spins alone, and a site's is that within a sphere whose radius is about 0.4 of its atom's shortest bond.", "A label such as O2 counts that element's sites, in the structure's order.", "In our tests on ten oxides and oxychlorides of divalent Cu, the gap in r²SCAN with a U missed measured ones by 0.4 eV on average, and was from 1.0 too narrow to 0.4 too wide."], "caution": "Some of these results are doubtful; see the notes after them.", "values": {"magnetic_order": "antiferromagnetic", "kind_of_order_is_decided_in_this_method": true, "net_moment_μB_per_formula_unit": 0.0, "site_moments_μB": {"Cu": [0.68, -0.68], "O2": [0.07, -0.07]}, "list_of_orders": [{"order": "spins opposed in none of the Cu–Cu pairs at 2.90 Å, all at 3.90 Å and none at 4.81 Å", "energy_meV_per_magnetic_atom": -10.9}, {"order": "spins opposed in all of the Cu–Cu pairs at 2.90 Å, half at 3.90 Å and half at 4.81 Å", "energy_meV_per_magnetic_atom": -10.8}, {"order": "spins opposed in all of the Cu–Cu pairs at 2.90 Å, half at 3.90 Å and none at 4.81 Å", "energy_meV_per_magnetic_atom": -10.8}, {"order": "the ground state's order (spins opposed in all of the Cu–Cu pairs at 2.90 Å, half at 3.90 Å and all at 4.81 Å)", "energy_meV_per_magnetic_atom": -10.8}, {"order": "parallel spins", "energy_meV_per_magnetic_atom": 0}]}, "structure": {"cell": {"a": 9.03, "c": 6.627}, "sites": [["Sr", "4a", 0, 0, 0.25], ["Cu", "8h", 0.1142, 0.6142, 0], ["B", "8h", 0.2954, 0.7954, 0], ["O", "8h", 0.402, 0.902, 0], ["O", "16k", 0.1459, 0.8274, 0]], "relaxed_in": "r²SCAN+U (U = 3 eV on Cu)", "starting_structure": "a measured one from the Crystallography Open Database"}, "ground_state": {"method": "r²SCAN+U", "program": "dft", "energy_above_hull_meV_per_atom": 25}, "notes_on_the_results": {"notes": ["By their coarse meshes of k-points, the list's energies can be several meV off.", "Spins are opposed in all of the Cu–Cu pairs at 2.92 Å and in half at 3.90 Å. The spins form alternating (100) layers, 2.1 to 2.5 Å apart.", "This is the lowest state found from nine collinear starts. The list's distances and energies, per Cu, are from rougher runs with fewer k-points, on the structure relaxed from parallel spins. With the two compared states relaxed and with the full k-points, this state lies 11.3 meV per Cu below parallel spins. The order that is lowest in the list has no final run to set against this one, so the pattern of the opposed spins is in doubt. The list leaves out further states, from −10.6 up.", "The electrons with a U may settle in several states, and this is the lowest that a search found in this cell."]}}